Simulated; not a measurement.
{"film": "amorphous InGaZnO₄", "defect": "an oxygen vacancy", "method": "Plane-wave PAW DFT in VASP 6.6.1, with the potentials In_d, Ga_d_GW, Zn, O and H, at 450 eV, in a periodic amorphous cell of about 72 metal atoms, made self-consistent at the one k-point (¼, ¼, ¼). Each run begins with a rough one in PBEsol, which in a charged cell gives a BRMIX warning, as it starts from neutral atoms. Every run is a single point at a structure that r²SCAN relaxed in our DFT code, in a cell that a learned potential had quenched. A defect's structure is a minimum from a search about one site. It needn't be the lowest there, nor its charge the stable one. The cell has one defect for about 100 O, and a uniform background cancels any charge. Its O are matched to the perfect film's by the least movement, which also names any vacant site, and a distance from the defect is from the nearest of that site and its H. r²SCAN and LAK are meta-GGAs, and HSE06 is a screened hybrid. A shift is a core electron's binding energy, as XPS sees it, less its element's mean in the perfect cell. An initial-state shift has no hole, and is that of the depth of r²SCAN's 1s level, for the metals too. A shift with the hole comes from the cost in total energy of taking an electron from one atom's O 1s, In 3d, Ga 2p or Zn 2p shell and out of the cell, while the valence electrons relax, without spin, and the atoms and the other core electrons are held. That cost less the 1s level's depth is set against its mean over eight O, or two atoms of that metal, drawn at random from the perfect cell, and the difference is added to the initial-state shift. A defect's cell is aligned with the perfect one on the levels of the half of the atoms that lie furthest from the defect. The atoms described are any hydroxyl's O, the nearest metal to any H on metal and, where electrons are trapped, the nearby metal or pair of metals whose spheres gain most s electrons in r²SCAN. Beside an H, those must also match the metals that hold the electrons in our DFT code. If that leaves no O or no metal, the most changed one is added, which is that within 4 Å whose 1s level the defect moves most, up or down. In, Ga and Zn count as bonded to O within 2.65, 2.35 and 2.5 Å, and to H within 2.45, 2.2 and 2.25, and H to O within 1.3.", "film's_making": "The film is modelled by 8 cubic, periodic and stoichiometric cells of 168 atoms, with no surface and no hydrogen of their own. A learned potential cooled each from a melt, at 10 K/ps from 1,900 to 700 K, at no pressure. r²SCAN relaxed the cells to zero pressure, though a cube keeps a shear stress of about 1 GPa, and aged them: it put a vacancy (neutral, and +2) or a proton at each O, or a hydride beside each metal atom, relaxed, undid that and relaxed again, and kept any form that was over 0.04 eV lower with no O–O or metal–metal bond. A wider search can still find lower ones. A sputtered or ALD film isn't made so, and its structure may differ.", "known_errors": "An initial-state shift can have the wrong sign beside a defect: in our first 450 or so defects, r²SCAN's hole added 0.4 to 1.0 eV at a hydroxyl, and took 0.3 to 1.0 eV from a metal with trapped electrons, 0.2 ± 0.1 from a hydride's metal and 0.1 ± 0.2 from an O beside a vacancy. Beside a charged defect that was alone, with no free carriers, the shifts would be roughly 0.2 eV higher for each positive charge and lower for each negative one, which can be 100% of them, and that isn't added. The few drawn atoms leave the zero of the shifts with a hole unsure by about 0.04 eV, or 8% of a shift of 0.5 eV. In five defects' cells, a cutoff of 600 eV or four k-points moved r²SCAN's shifts by at most 0.01 eV, or 2% of their mean size. Between gases, such shifts were within about 5% of those of PySCF with all electrons, though each metal had only two or three gases. No larger cell was tried, and no second code has repeated a film.", "lab_check": "Against hydroxyls' measured O 1s shifts in eight crystalline hydroxides and oxyhydroxides, r²SCAN's were 14% (0.16 eV) off on average, mostly too small, which passes our bar of 25%. LAK's and HSE06's were 12% off. In amorphous InGaZnO₄, ZnGa₂O₄ and ZnAl₂O₄, seven separations of O 1s from a metal's line, less the same in that metal's own oxide, were 92% (0.23 eV) off in r²SCAN, which misses that bar, though the sources themselves scatter by 0.1 to 0.3 eV. The shifts of metal–metal bonds in GaSe and InSe had the right sign and were 33% too small, but are too few for a test. No shift at a vacancy or a hydride was checked.", "series": "XPS shifts: oxygen vacancies in amorphous InGaZnO₄", "cell": {"name": "cell 3, site 119", "atoms_with_no_defect": "In24 Ga24 Zn24 O96", "side_Å": 12.92, "film's_density_g/cm³": 5.84}, "charge": "0", "metals_about_the_vacant_site_in_the_perfect_film": "InGaZn2", "atoms_within_4_Å_of_the_defect_or_described_below,_by_their_numbers_in_this_cell,_xyz_in_Å": "the vacant site: 0.00 0.00 0.00; Ga 26: -1.60 -0.28 0.49; Zn 71: 0.43 0.68 1.62; O 152: 0.49 -0.16 -2.19; Zn 55: 0.62 -1.83 -1.26; In 18: 0.95 1.71 -1.34; O 98: 1.77 1.72 0.55; O 151: -2.15 -1.46 -0.81; O 117: 0.59 -2.90 0.31; O 155: 0.86 -0.85 2.82; O 122: -2.89 1.11 0.46; Zn 70: -1.52 -0.96 -2.69; O 161: -2.06 -1.19 2.20; O 142: -0.87 2.98 -1.09; In 14: -0.26 -2.49 2.16; Ga 41: -2.53 2.02 -1.13; O 95: 2.86 -1.71 -1.36; O 145: -2.41 0.89 -2.59; O 149: -0.35 1.60 3.44; O 139: 3.42 -0.90 1.57; O 88: -0.46 -2.80 -2.74", "about_this_form": ["In r²SCAN this form's highest filled level lies 0.3 to 0.7 eV under the conduction edge. "], "atoms": [{"line": "O 1s of atom 95", "is": "the most changed O within 4 Å", "neighbours_(and_how_many_O_each_metal_has)": "Ga at 1.91 Å (4 O), Ga at 1.94 Å (4 O), In at 2.20 Å (5 O), Zn at 2.24 Å (4 O)", "from_the_defect_Å": 3.59, "in_the_perfect_film": "Ga at 1.90 Å (4 O), Ga at 2.00 Å (5 O), In at 2.11 Å (5 O), Zn at 2.25 Å (5 O)", "moved_from_there_Å": 0.18, "initial-state_shift_in_r²SCAN_eV": 0.93, "of_which_the_change_from_the_perfect_film_eV": 0.53, "shift_with_the_hole_eV": {"r²SCAN": 0.88, "LAK": 0.9, "HSE06": 0.92}}, {"line": "Ga 2p of atom 26", "is": "a metal with a share of the trapped electrons", "neighbours": "O at 1.84, 1.90 and 1.99 Å; nearest metal Zn at 2.51 Å", "from_the_defect_Å": 1.69, "in_the_perfect_film": "O at 1.79, 1.86, 1.86 and 1.90 Å; nearest metal Ga at 2.95 Å", "moved_from_there_Å": 0.28, "s_electrons_gained_in_r²SCAN": 0.12, "initial-state_shift_in_r²SCAN_eV": -0.28, "of_which_the_change_from_the_perfect_film_eV": -0.17, "shift_with_the_hole_eV": {"r²SCAN": -0.92, "LAK": -0.96, "HSE06": -1.01}}, {"line": "Zn 2p of atom 71", "is": "a metal with a share of the trapped electrons", "neighbours": "O at 1.99, 2.00 and 2.18 Å; nearest metal Ga at 2.51 Å", "from_the_defect_Å": 1.81, "in_the_perfect_film": "O at 1.96, 2.03, 2.05, 2.14 and 2.30 Å; nearest metal Zn at 2.68 Å", "moved_from_there_Å": 0.99, "s_electrons_gained_in_r²SCAN": 0.09, "initial-state_shift_in_r²SCAN_eV": 0.43, "of_which_the_change_from_the_perfect_film_eV": 0.34, "shift_with_the_hole_eV": {"r²SCAN": -0.21, "LAK": -0.22, "HSE06": -0.3}}], "other_atoms_within_4_Å": {"columns": "the atom (and its neighbours), its distance from the defect in Å, its initial-state shift in r²SCAN, and the change in that from the perfect film, in eV", "rows": ["O 152 (InGaZn2, was InGa2Zn) 2.25 -0.24 0.01", "Zn 55 (4 O, was 5 O) 2.31 0.35 0.28", "In 18 (5 O, was 6 O) 2.38 -0.10 -0.04", "O 98 (In2Zn, was In2GaZn) 2.53 -0.09 -0.05", "O 151 (GaZn2) 2.72 -0.88 -0.16", "O 117 (InGaZn) 2.97 0.01 0.03", "O 155 (In2Zn, was In2Zn2) 3.07 -0.59 -0.25", "O 122 (InGa2) 3.12 0.04 -0.43", "Zn 70 (6 O, was 5 O) 3.24 -0.93 -0.39", "O 161 (InGaZn2) 3.24 0.33 -0.34", "O 142 (In3Ga) 3.29 0.12 0.00", "In 14 (5 O) 3.31 -0.14 -0.10", "Ga 41 (4 O) 3.43 -0.12 -0.14", "O 145 (InGaZn) 3.65 -0.92 -0.22", "O 149 (GaZn3, was GaZn2) 3.81 0.12 0.40", "O 139 (GaZn2, was GaZn3) 3.87 -0.07 -0.53", "O 88 (InGaZn2) 3.94 -0.23 -0.10"]}, "initial-state_shifts_in_r²SCAN_of_the_cell's_95_O": {"mean_change_from_the_perfect_film_of_the_13_within_4_Å_eV": -0.08, "greatest_eV": {"here": 0.94, "at_the_same_sites_in_the_perfect_film": 1.0}, "number_over_+0.8_eV": {"here": 4, "at_the_same_sites_in_the_perfect_film": 2}}, "mean_seconds_for_one_hole_on_16_vCPUs,_with_the_last_two_starting_from_r²SCAN's_orbitals": {"the start in PBEsol": 240, "r²SCAN": 398, "LAK": 579, "HSE06": 3248}, "run_times": ["r²SCAN ground state, with core levels and field gradients, in VASP, 2 runs (167 to 168 atoms): 440 to 523 s each on 16 vCPUs (AMD EPYC).", "single points with a core hole in r²SCAN, then LAK, then HSE06, in VASP, 3 runs (167 atoms): 3,173 to 7,026 s each on 16 vCPUs (AMD EPYC, Intel Xeon).", "LAK ground state, with core levels and field gradients, in VASP (167 atoms): 640 s on 16 vCPUs (Intel Xeon).", "HSE06 ground state, with core levels and field gradients, in VASP (167 atoms): 3,060 s on 16 vCPUs (AMD EPYC)."]}